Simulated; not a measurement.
{"formula": "Fe2SiO4", "space_group": "Pnma", "property": "relaxed structure and formation energy", "method": {"name": "r²SCAN+U (U = 2.5 eV on Fe)", "program": "dft", "known_error": "On oxides and halides with a U in our tests, it missed measured formation enthalpies by 0.03 eV per atom and volumes by 1% on average. Its competing phases and elements may have used any of our builds. Put on one zero, their energies agreed within 0.13 meV per atom in nine of ten, but about one magnetic run in fifty ended in another state."}, "notes": ["A learned potential took the relaxation's first steps, and DFT finished it. No distortion of lower symmetry was looked for, except any that an order of spins or orbitals brings, so the crystal may be unstable against one.", "The hull is built from a list of measured and predicted phases of these elements, in the same method. Most of those were relaxed by a learned potential and then loosely by DFT, which in a few left the potential's cell as it was.", "The energies of the metals with a U, and of O₂, F₂ and Cl₂, each have a shift that is fitted to measured formation enthalpies.", "A label such as Fe1 counts that element's sites, in the structure's order.", "The formation energy is relative to Fe's fitted energy, diamond Si and O₂'s fitted energy.", "In our tests on oxides, the gap in r²SCAN with a U missed measured ones by 0.5 eV on average, and was about as often too wide as too narrow.", "r²SCAN+U can choose the wrong magnetic order, or give one to a crystal that really has none."], "caution": "Some of these results are doubtful; see the notes after them.", "structure": {"cell": {"a": 10.501, "b": 6.102, "c": 4.833}, "sites": [["Fe", "4a", 0, 0, 0], ["Fe", "4c", 0.22, 0.25, 0.4846], ["Si", "4c", 0.4024, 0.25, 0.9306], ["O", "4c", 0.0461, 0.25, 0.709], ["O", "4c", 0.4087, 0.25, 0.2671], ["O", "8d", 0.1664, 0.5365, 0.291]], "relaxed_in": "r²SCAN+U (U = 2.5 eV on Fe)", "before_relaxation": {"source": "a measured one from the Crystallography Open Database", "space_group": "Pnma", "cell": {"a": 10.471, "b": 6.086, "c": 4.818}, "sites": [["Fe", "4a", 0, 0, 0], ["Fe", "4c", 0.22, 0.25, 0.4853], ["Si", "4c", 0.4025, 0.25, 0.9292], ["O", "4c", 0.0471, 0.25, 0.7076], ["O", "4c", 0.4072, 0.25, 0.2687], ["O", "8d", 0.1637, 0.5383, 0.2884]]}}, "values": {"formation_energy_eV_per_atom": -2.203, "energy_above_hull_meV_per_atom": 0, "band_gap_eV": 2.49, "gap_is_direct": false, "least_direct_gap_eV": 2.57, "density_g_per_cm3": 4.37, "volume_Å3_per_atom": 11.06, "magnetic_order": "antiferromagnetic", "kind_of_order_is_decided_in_this_method": true, "net_moment_μB_per_formula_unit": 0.0, "dimensions_of_bonding": 3, "is_polar": false, "nearest_neighbours_Å": {"Si–O": 1.63, "Fe–O": 2.06}, "neighbours": {"Fe1": "6 O (2 at 2.12, 2 at 2.13 and 2 at 2.25 Å) [FeO₆ octahedron, angles 72 to 108°]", "Fe2": "6 O at 2.06 to 2.30 Å [FeO₆ octahedron, uneven bonds, angles 69 to 116°]", "Si": "4 O (1 at 1.63, 2 at 1.64 and 1 at 1.65 Å) [SiO₄ tetrahedron, angles 104 to 115°]", "O1": "1 Si at 1.65 Å and 3 Fe (1 at 2.12 and 2 at 2.13 Å)", "O2": "1 Si at 1.63 Å and 3 Fe (2 at 2.12 and 1 at 2.24 Å)", "O3": "1 Si at 1.64 Å and 3 Fe (1 at 2.06, 1 at 2.25 and 1 at 2.30 Å)"}, "shortest_distances_of_other_pairs_Å": {"Fe–Si": 2.78, "Fe–Fe": 3.05, "Si–Si": 3.74}, "lowest_mixture_of_other_formulas": [{"formula": "FeSiO3", "space_group": "P2_1/c", "share_of_atoms": 0.714, "formation_energy_eV_per_atom": -2.478, "structure_is_from": "the Materials Project"}, {"formula": "Fe3O4", "space_group": "Imma", "share_of_atoms": 0.25, "formation_energy_eV_per_atom": -1.65, "structure_is_from": "the Materials Project"}, {"formula": "Fe", "share_of_atoms": 0.036}], "energy_above_that_mixture_meV_per_atom": -21}, "measured": ["Measured at 293 K: a = 10.471 Å, b = 6.086 Å and c = 4.818 Å (Smyth, American Mineralogist 60, 1092, 1975; COD 9000469). The relaxed volume is 0.9% larger. In the measured cell, the relaxed fractional coordinates put every atom within 0.04 Å of its measured place.", "The measured magnetic order is antiferromagnetic, at low temperature (quoted by Draine, arXiv:astro-ph/9603053, 1996).", "The measured Néel temperature is 65 K (quoted by Draine, arXiv:astro-ph/9603053, 1996).", "The measured heat capacity is 18.83 J/(K·mol of atoms), at 298 K (assessed by Robie and Hemingway, U.S. Geological Survey Bulletin 2131, 1995).", "The measured standard entropy is 21.57 J/(K·mol of atoms), at 298 K (assessed by Robie and Hemingway, U.S. Geological Survey Bulletin 2131, 1995).", "A real order can be non-collinear, or repeat over a longer distance than any of the few arrangements that are calculated.", "Measured: density 4.3928 g/cm³ (fayalite (olivine type), 298 K, X-ray density, X-ray diffraction).", "Measured: density 4.39 g/cm³ (olivine, 298 K).", "Measured: density 4.393 g/cm³ (fayalite, 298 K).", "Measured: formation enthalpy -1478.2 kJ/mol (fayalite, 298.15 K).", "Measured: formation enthalpy -1479.9 kJ/mol (fayalite, 298 K).", "Measured: formation enthalpy -1481.6 kJ/mol (fayalite, 298.15 K).", "Measured: volume 10.78 Å³/atom (296 K, diffraction).", "Measured: volume 10.97 Å³/atom (293 K, diffraction)."], "notes_on_the_results": {"notes": ["Through its 6 O, Fe1 shares edges with 4 Fe and 2 Si, and corners with 4 Fe (Fe–O–Fe 114 to 122°) and 2 Si. Through its 6 O, Fe2 shares edges with 2 Fe and 1 Si, and corners with 8 Fe (Fe–O–Fe 114 to 129°) and 4 Si. Through its 4 O, Si shares edges with 3 Fe, and corners with 6 Fe.", "Another structure of this formula, a measured one (COD 9005822) in space group Fd-3m, lies 17 meV per atom above the crystal.", "The relaxed crystal is itself among the listed phases, one from the Materials Project, and the Materials Project or the COD lists a sample in its space group.", "The lowest calculated mixture of competing phases rests on the fitted energy of Fe, with which that metal's compounds are usually off by 0.1 eV for each of its atoms, and seldom by over 0.3. Alloys and other metal-rich compounds of Fe are left out in r²SCAN+U, and one of them might lower the mixture.", "Occupations of the d shells' natural orbitals, out of 1 for each spin, with U = 2.5 eV on Fe: Fe1, majority 1.00 × 3, 0.99 × 2 and minority 0.98, 0.12, 0.09, 0.03 × 2; Fe2, majority 1.00 × 3, 0.99 × 2 and minority 0.99, 0.09 × 2, 0.04, 0.03.", "The electrons with a U may settle in several states, and this is the lowest that a search found in this cell.", "The band gap is indirect, from the zone-boundary point k = (0, 0, 0.5) to Γ. The least direct gap lies at Γ. Here k is in the reciprocal axes of the conventional cell."]}, "run_times": {"relaxation_and_ground_state": ["The learned potential PET-OMat, first guess at the structure, which DFT may not use (28 atoms): 15 s on 4 vCPUs (AMD EPYC).", "r²SCAN+U single point, 11 runs (28 atoms): from 10 s (36 k-points, light settings) to 47 s (36 k-points, spin-polarised, light settings) on 4 vCPUs (AMD EPYC), summing to 5.5 min.", "r²SCAN+U single point, 36 runs (spin-polarised): from 10 s (28 atoms, 36 k-points, light settings) to 2.7 min (28 atoms, 120 k-points) on 16 vCPUs, summing to 13 min.", "r²SCAN+U search for the lowest filling of the orbitals, 2 runs (28 atoms, 8 k-points, spin-polarised, light settings): 20 s to 2.3 min each on 4 vCPUs (AMD EPYC).", "r²SCAN+U relaxation, 2 runs (28 atoms, spin-polarised): 28 s (36 k-points, 6 steps) and 98 s (120 k-points, 5 steps) on 16 vCPUs.", "r²SCAN+U single point with band energies, 2 runs (28 atoms, 120 k-points, spin-polarised): 26 s (bands at 10 k-points) and 43 s (bands at 93 k-points) on 16 vCPUs (AMD EPYC).", "Together these used 5.0 vCPU-hours."]}}